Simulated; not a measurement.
{"formula": "YPdGa", "space_group": "P-62m", "property": "relaxed structure and formation energy", "method": {"name": "r²SCAN", "program": "dft", "known_error": "On alloys and other crystals with few anions or none in our tests, it missed measured formation enthalpies by 0.05 eV per atom and volumes by 1.5% on average. Its competing phases and elements may have used any of our builds. Put on one zero, their energies agreed within 0.13 meV per atom in nine of ten, but about one magnetic run in fifty ended in another state."}, "notes": ["A learned potential took the relaxation's first steps, and DFT finished it. No distortion of lower symmetry was looked for, except any that an order of spins or orbitals brings, so the crystal may be unstable against one.", "The hull is built from a list of measured and predicted phases of these elements, in the same method. Most of those were relaxed by a learned potential and then loosely by DFT, which in a few left the potential's cell as it was.", "In our tests the cohesive energies of 22 transition metals missed by 0.4 eV per atom on average, and a compound carries its elements' errors in proportion.", "The states at the Fermi level are averaged over about 0.1 eV.", "A label such as Pd1 counts that element's sites, in the structure's order.", "The formation energy is relative to hcp Y (ferromagnetic in r²SCAN, unlike the real metal; the moments lower that metal by about 40 meV per Y atom), fcc Pd (ferromagnetic in r²SCAN, unlike the real metal; the moments lower that metal by about 10 meV per Pd atom) and α-Ga."], "values": {"formation_energy_eV_per_atom": -0.915, "energy_above_hull_meV_per_atom": 29, "cohesive_energy_eV_per_atom": 4.6, "band_gap_eV": 0.0, "states_at_fermi_level_per_eV_per_atom": 0.71, "unenhanced_sommerfeld_coefficient_mJ_per_K2_per_mol_of_atoms": 1.67, "density_g_per_cm3": 7.49, "volume_Å3_per_atom": 19.58, "magnetic_order": "none", "dimensions_of_bonding": 3, "is_polar": false, "nearest_neighbours_Å": {"Pd–Ga": 2.65, "Y–Pd": 2.92}, "neighbours": {"Y": "5 Pd (4 at 2.92 and 1 at 2.99 Å) and 6 Ga (2 at 3.13 and 4 at 3.24 Å)", "Pd1": "6 Ga at 2.65 Å and 3 Y at 2.99 Å", "Pd2": "3 Ga at 2.78 Å and 6 Y at 2.92 Å", "Ga": "4 Pd (2 at 2.65 and 2 at 2.78 Å), 6 Y (2 at 3.13 and 4 at 3.24 Å) and 2 Ga at 3.17 Å"}, "shortest_distances_of_other_pairs_Å": {"Y–Y": 3.82, "Pd–Pd": 3.82}, "lowest_mixture_of_other_formulas": [{"formula": "Y3Pd2Ga4", "space_group": "C2/m", "share_of_atoms": 0.643, "formation_energy_eV_per_atom": -0.886, "structure_is_from": "Alexandria"}, {"formula": "YPd2Ga", "space_group": "Pnma", "share_of_atoms": 0.191, "formation_energy_eV_per_atom": -0.921, "structure_is_from": "the Materials Project"}, {"formula": "Y3Pd4", "space_group": "R-3", "share_of_atoms": 0.167, "formation_energy_eV_per_atom": -0.933, "structure_is_from": "the Materials Project"}], "energy_above_that_mixture_meV_per_atom": -14}, "structure": {"cell": {"a": 7.302, "c": 3.815}, "sites": [["Y", "3f", 0.41, 0, 0], ["Pd", "1a", 0, 0, 0], ["Pd", "2d", "1/3", "2/3", 0.5], ["Ga", "3g", 0.749, 0, 0.5]], "relaxed_in": "r²SCAN", "before_relaxation": {"source": "a calculated one from the Alexandria database", "space_group": "P-62m", "cell": {"a": 7.257, "c": 3.943}, "sites": [["Y", "3f", 0.4099, 0, 0], ["Pd", "1a", 0, 0, 0], ["Pd", "2d", "1/3", "2/3", 0.5], ["Ga", "3g", 0.7522, 0, 0.5]]}}, "notes_on_the_results": {"notes": ["The crystal lies 29 meV per atom above another structure of this formula, one from the Materials Project in space group Pnma. That structure has a formation energy of −0.944 eV per atom and 19.6 Å³ per atom, and is listed with 12 atoms in its primitive cell. On its own mesh of k-points, that structure's gap is zero in r²SCAN. The Materials Project or the COD lists a sample in that space group.", "The relaxed crystal is itself among the listed phases, one built by analogy with a form of YPdIn.", "No lower state came from starting with parallel or opposed spins."]}, "run_times": {"relaxation_and_ground_state": ["The learned potential PET-MAD, first guess at the structure, which DFT may not use (9 atoms): 12 s on 4 vCPUs (AMD EPYC).", "r²SCAN single point, 11 runs: from 8 s (9 atoms, 225 k-points, light settings) to 27 s (18 atoms, 5×5×5 k-mesh, spin-polarised, light settings) on 4 vCPUs (AMD EPYC), summing to 2.7 min.", "r²SCAN single point, 3 runs (18 atoms, spin-polarised, light settings): from 24 s to 48 s (both of those: 180 k-points) on 16 vCPUs, summing to 1.7 min.", "r²SCAN relaxation (9 atoms, 250 k-points, 4 steps): 18 s on 4 vCPUs (AMD EPYC).", "r²SCAN single point with band energies (9 atoms, 360 k-points, bands at 128 k-points): 11 s on 16 vCPUs (AMD EPYC).", "Together these used 42 vCPU-minutes."]}}